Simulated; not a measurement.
{"formula": "CaAg6Ga2", "space_group": "P4/mmm", "property": "optical response and colour of a metal", "method": {"name": "r²SCAN", "program": "dft", "known_error": "In our tests on 21 metals, its reflectance near 633 nm missed the measured one by 4 percentage points in the median, but by 19 to 28 in copper, TiN and AuAl₂, and in an earlier test by 38 in VN."}, "notes": ["The spectrum is that of independent particles, without local fields or spin–orbit coupling. The free electrons' damping isn't calculated, but taken as 0.1 eV. The transitions between bands are smeared by 0.1 eV, and their lifetimes, which would smooth peaks and dips, are left out.", "A reflectance is a flat surface's at normal incidence, and the colour is that of its mirror reflection in daylight. They and ε are means over polarisations. The film is free-standing and has that mean ε, and the sunlight is AM1.5G. The sphere is far smaller than the wavelength, and a value for a range is a mean over photon energy.", "r²SCAN puts the filled d bands of Ag too high, so any transitions from them begin too low, in a true metal by some tenths of an eV.", "The lowest plasmon is taken as the first energy at which ε₁ rises through zero with an ε₂ under 2, or under 5 if that zero is sharp. The strongest peak of energy loss can lie far higher."], "values": {"unscreened_plasma_energy_of_free_electrons_eV": 6.0, "least_unscreened_plasma_energy_over_polarisations_eV": 5.12, "polarisation_of_plasmon_and_onset": "across c", "lowest_plasmon_eV": 7.84, "interband_onset_eV": null, "reflectance_percent": {"450 nm": 66, "550 nm": 76, "633 nm": 79, "650 nm": 79}, "permittivity_at_633_nm": {"ε1": -17, "ε2": 9.9}, "interband_ε2": {"0.5 eV": 79, "0.75 eV": 78, "1 eV": 46, "1.25 eV": 27, "1.5 eV": 16, "2 eV": 9.0, "3 eV": 4.4, "5 eV": 4.6}, "plasmonic_quality_−ε1/ε2_at_633_nm": 1.7, "colour_CIELAB": {"L*": 90, "a*": -1, "b*": 6, "C*": 6}, "sunlight_absorbed_by_an_opaque_piece_percent": 21, "daylight_through_a_10_nm_film_percent": 37, "width_of_hyperbolic_range_eV": 0.0, "absorption_of_a_small_sphere_in_water_um2_per_um3": {"400 to 700 nm": 24, "700 to 1350 nm": 2.7}, "mean_interband_ε2_from_800_to_2500_nm": 48}, "structure": {"cell": {"a": 4.247, "c": 9.457}, "sites": [["Ca", "1a", 0, 0, 0], ["Ag", "1b", 0, 0, 0.5], ["Ag", "1d", 0.5, 0.5, 0.5], ["Ag", "4i", 0, 0.5, 0.2915], ["Ga", "2h", 0.5, 0.5, 0.1312]], "relaxed_in": "r²SCAN", "starting_structure": "a calculated one from the Alexandria database"}, "ground_state": {"method": "r²SCAN", "program": "dft", "energy_above_hull_meV_per_atom": 33, "magnetic_order": "none"}, "notes_on_the_results": {"notes": ["The free electrons' plasma energy is 6.00 eV (6.4 across c and 5.1 along c). The plasmon is given for light polarised across c, where the crystal conducts best. With the transitions between bands, the lowest plasmon lies at 7.84 eV, where that polarisation's ε₁ rises through zero and ε₂, with the free electrons' part, is 1.7. By axis, the lowest plasmons are: 7.84 eV across c and none under 8 eV (a zero at 0.60 eV is too damped) along c.", "Up to 8 eV, the mean ε₂ of the transitions between bands has a local peak of 5.5 at 4.3 eV. For light polarised across c, the ε₂ of the transitions between bands is already over 1 at 0.3 eV, the lowest energy that is looked at, so no onset is given. A clear window, in which it stays under 1 just above the plasmon, is looked for only where the plasmon lies under 5 eV.", "At 633 nm, by axis, ε is −14 + 12i across c and −22 + 6.5i along c. Depending on the polarisation, it reflects 73% across c and 89% along c, a contrast of 16 points.", "Between 0.5 and 5 eV, a small sphere of it in water absorbs with its most prominent peak at 3.43 eV, where its cross-section for each volume is 107 μm² per μm³ and ε is −3.3 + 3.1i for the polarisation that absorbs most. The sphere's plasmon needs ε₁ near −3.5 and a small ε₂.", "From 7.85 eV to 8 eV, the highest that is looked at, ε₁ is negative for one polarisation and positive for another. But to count as hyperbolic it has to be larger in size than ε₂ in both, and no such range is 0.05 eV wide. Within that stretch it comes nearest at 7.94 eV, where ε is 0.07 + 1.7i across c and −0.08 + 1.8i along c."]}, "run_times": {"this_property": ["r²SCAN single point with independent-particle optics (9 atoms, 384 k-points, 192-point k-mesh for the optics, 134 bands, k·p interpolation between the k-points): 53 s on 4 vCPUs (AMD EPYC)."]}}